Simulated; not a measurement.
{"formula": "La2TeO6", "space_group": "P2_1/c", "property": "relaxed structure and formation energy", "method": {"name": "r²SCAN", "program": "dft", "known_error": "On oxides and halides in our tests, it missed measured formation enthalpies by 0.07 eV per atom and volumes by 1% on average. Its competing phases and elements may have used any of our builds. Put on one zero, their energies agreed within 0.13 meV per atom in nine of ten, but about one magnetic run in fifty ended in another state."}, "notes": ["The values with spin–orbit coupling rest on a further run, with no atom moved. All the others leave it out.", "The hull is built from a list of measured and predicted phases of these elements, in the same method. Most of those were relaxed by a learned potential and then loosely by DFT, which in a few left the potential's cell as it was.", "A label such as O1 counts that element's sites, in the structure's order.", "The formation energy is relative to double hcp La, trigonal Te and O₂ molecules.", "The gap in r²SCAN is typically 20 to 30% too narrow, by our tests."], "values": {"formation_energy_eV_per_atom": -2.7, "energy_above_hull_meV_per_atom": 41, "cohesive_energy_eV_per_atom": 5.72, "band_gap_eV": 4.23, "gap_is_direct": false, "least_direct_gap_eV": 4.35, "density_g_per_cm3": 6.01, "volume_Å3_per_atom": 15.4, "magnetic_order": "none", "formation_energy_with_spin_orbit_eV_per_atom": -2.693, "band_gap_with_spin_orbit_eV": 4.24, "least_direct_gap_with_spin_orbit_eV": 4.35, "dimensions_of_bonding": 3, "is_polar": false, "nearest_neighbours_Å": {"Te–O": 1.91, "La–O": 2.42}, "neighbours": {"La": "8 O at 2.42 to 2.98 Å [1 more O at 3.49 Å]", "Te": "6 O (2 at 1.91, 2 at 1.93 and 2 at 1.94 Å) [TeO₆ octahedron]", "O1": "1 Te at 1.91 Å and 2 La at 2.42 and 2.45 Å", "O2": "1 Te at 1.94 Å and 3 La (1 at 2.43, 1 at 2.68 and 1 at 2.98 Å)", "O3": "1 Te at 1.93 Å and 3 La (1 at 2.45, 1 at 2.66 and 1 at 2.68 Å)"}, "shortest_distances_of_other_pairs_Å": {"La–Te": 3.31, "La–La": 3.96}, "lowest_mixture_of_other_formulas": [{"formula": "La6TeO12", "space_group": "R-3", "share_of_atoms": 0.704, "formation_energy_eV_per_atom": -3.271, "structure_is_by_analogy": true}, {"formula": "TeO3", "space_group": "R-3c", "share_of_atoms": 0.296, "formation_energy_eV_per_atom": -0.932, "structure_is_from": "the Materials Project"}], "energy_above_that_mixture_meV_per_atom": -122}, "measured": ["Measured on La2TeO6 (P212121): band gap 4.3 eV (powder, diffuse reflectance).", "Measured on La2TeO6 (P212121): optical gap 4.3 eV (roughly, at an unstated temperature, from a diffuse-reflectance Tauc plot, on a powder)."], "structure": {"cell": {"a": 5.629, "b": 6.231, "c": 9.324, "beta": 122.06}, "sites": [["La", "4e", 0.2821, 0.077, 0.7488], ["Te", "2a", 0, 0, 0], ["O", "4e", 0.0958, 0.0602, 0.226], ["O", "4e", 0.2126, 0.7349, 0.0744], ["O", "4e", 0.332, 0.152, 0.0465]], "relaxed_in": "r²SCAN", "before_relaxation": {"source": "a calculated one from the Alexandria database", "space_group": "P2_1/c", "cell": {"a": 5.702, "b": 6.211, "c": 9.526, "beta": 121.66}, "sites": [["La", "4e", 0.2878, 0.0727, 0.7531], ["Te", "2a", 0, 0, 0], ["O", "4e", 0.0772, 0.0726, 0.2184], ["O", "4e", 0.227, 0.7386, 0.0866], ["O", "4e", 0.3292, 0.1589, 0.0477]]}}, "notes_on_the_results": {"notes": ["DFT reaches this structure both by itself and after a learned potential has taken the relaxation's first steps. No distortion of lower symmetry was looked for, except any that an order of spins or orbitals brings, so the crystal may be unstable against one.", "Through its 8 O, La shares a face with 1 Te, edges with 4 La and 2 Te, and corners with 6 La and 1 Te. Through its 6 O, Te shares faces with 2 La, edges with 4 La, and corners with 2 La.", "The crystal lies 41 meV per atom above another structure of this formula, one from the Materials Project in space group P2_12_12_1. That structure has a formation energy of −2.741 eV per atom and 15.1 Å³ per atom, and is listed with 36 atoms in its primitive cell. On its own mesh of k-points, that structure's gap is 3.9 eV in r²SCAN. The Materials Project or the COD lists a sample in that space group.", "No moments survive from a start with parallel spins.", "The band gap is indirect, from a point near k = (0.24, 0.5, −0.01) to Γ. The least direct gap lies at Γ. Here k is in the reciprocal axes of the conventional cell."]}, "run_times": {"relaxation_and_ground_state": ["The learned potential PET-MAD, first guess at the structure, which DFT may not use (18 atoms): 18 s on 4 vCPUs (AMD EPYC).", "r²SCAN single point, 3 runs (18 atoms): from 9 s (24 k-points) to 31 s (36 k-points, spin-polarised) on 4 vCPUs (Intel Xeon), summing to 64 s.", "r²SCAN single point (18 atoms, 140 k-points): 11 s on 16 vCPUs (Intel Xeon).", "r²SCAN relaxation (18 atoms, 36 k-points, 6 steps): 15 s on 16 vCPUs (Intel Xeon).", "r²SCAN relaxation (18 atoms, 24 k-points, 6 steps): 13 s on 4 vCPUs (AMD EPYC).", "r²SCAN single point with band energies, 2 runs (18 atoms, 36 k-points): 13 s (bands at 37 k-points) and 16 s (bands at 97 k-points) on 16 vCPUs (Intel Xeon).", "r²SCAN single point with band energies (18 atoms, 36 k-points, bands at 10 k-points): 9 s on 4 vCPUs (AMD EPYC).", "r²SCAN+SOC single point with band energies (18 atoms, 24 k-points, bands at 15 k-points): 16 s on 16 vCPUs (Intel Xeon).", "Together these used 26 vCPU-minutes."]}}